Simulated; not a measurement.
{"formula": "Ti3Rh2In3", "space_group": "P-62m", "property": "dilute substitutional solute", "of": {"solute": "Al"}, "method": {"name": "r²SCAN supercell, relaxed in a fixed cell and corrected for its strain", "program": "dft", "known_error": "In pure non-magnetic metals, plain r²SCAN missed 22 measured heats of solution by 0.13 eV on average and up to 0.5, 32 changes of volume by 0.6 Å³ and up to 3.8, with transition metals' the worst, and 18 bindings with a vacancy by 0.07 eV and up to 0.2, and all three heats at saturation were 0.3 to 0.7 eV too high; no compound was checked."}, "notes": ["One atom of Al took the place of one of In or Rh or Ti in a supercell of 48 atoms that repeats every 9.5 Å, and the atoms were relaxed in the fixed cell. Each of three unlike sites was calculated."], "values": {"replaces": "In", "heat_of_solution_from_its_element_eV": -0.54, "chemical_potential_of_the_replaced_atom_for_that_heat_from_its_element_eV": -0.27, "heat_of_solution_at_saturation_eV": 0.76, "change_of_volume_Å3_per_solute_atom": -4.7}, "structure": {"cell": {"a": 7.276, "c": 3.069}, "sites": [["Ti", "3f", 0.4189, 0, 0], ["Rh", "2d", "1/3", "2/3", 0.5], ["In", "3g", 0.7635, 0, 0.5]], "relaxed_in": "r²SCAN", "starting_structure": "a calculated one from the Materials Project"}, "ground_state": {"method": "r²SCAN", "program": "dft", "energy_above_hull_meV_per_atom": 0, "magnetic_order": "none"}, "notes_on_the_results": {"notes": ["Its heat of solution on In is −0.54 eV, counted from fcc Al (space group Fm-3m), so dissolving it gives off heat. That is for the growth of the host that favours the solute most, with a chemical potential, counted from the element at 0 K, of −0.27 eV for In, in equilibrium with solid Ti₂Rh₃In₂ from Alexandria and solid Ti₅Rh₂In₄ (structure by analogy). The heat would be −0.13 eV on Rh and 0.10 eV on Ti, in the growth that favours each. So those differences needn't be site preferences. The Al prefers the site of In to that of Rh by 0.47 eV where the host is grown poorest in In, the site of In to that of Rh by 0.34 eV where it is poorest in Rh, and the site of In to that of Rh by 0.37 eV where it is poorest in Ti. At saturation the heat on In is 0.76 eV, with chemical potentials, counted from the elements at 0 K, of −1.23 eV for Al and −0.20 eV for In, in equilibrium with solid Ti₂In₅ from the Materials Project, solid Ti₅Rh₂In₄ (structure by analogy) and solid Rh₂TiAl from OQMD. That heat depends on how stable solid Ti₅Rh₂In₄ and solid Rh₂TiAl really are, for which only a predicted structure was used. The higher the heat at saturation, the less dissolves.", "With the Al on In, relaxing moves the nearest atoms: 2 Rh by 0.05 Å inwards; 6 Ti by 0.04 Å inwards; 4 In by 0.05 Å inwards. The Al ends 0.07 Å off the site, and as nearest neighbours has 2 Rh at 2.75 Å, 6 Ti at 2.84 to 3.03 Å and 4 In at 2.98 to 3.02 Å. By the cell's stress and the host's bulk modulus, each atom of Al would shrink the crystal by 4.7 Å³, or 26% of a mean atom's volume. This state has no moments, and no run started with one on the solute.", "On Rh the Al would change the volume by +3.5 Å³, and has 6 Ti at 2.76 Å, 3 In at 2.84 Å and 2 Rh at 3.07 Å. On Ti it would change the volume by −0.8 Å³, and has 4 Rh at 2.63 Å, 6 In at 2.93 to 3.12 Å and 2 Ti at 3.00 Å.", "No site between the atoms was calculated. Each cell was relaxed again after the Al had been pushed 0.3 Å off its place, so that no symmetry could hold it. That gained no more than 0.02 eV. A lower form may still have been missed. Zero-point motion and the entropy of vibrations are left out."]}, "run_times": {"this_property": ["Choice of a supercell: 3 s on 16 vCPUs (AMD EPYC).", "r²SCAN single point, 9 runs: from 29 s (8 atoms, 1,050 k-points) to 2.6 min (48 atoms, 175 k-points) on 16 vCPUs, summing to 11 min.", "r²SCAN relaxation in a fixed cell, 9 runs (48 atoms, 3×3×3 k-mesh): from 31 s (4 steps) to 77 s (6 steps) on 16 vCPUs (AMD EPYC), summing to 7.8 min.", "Together these used 5.0 vCPU-hours.", "Its runs, timed or not, include those on the perfect crystal, but not any shared ones behind its elements' energies and its competing phases."]}}